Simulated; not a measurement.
{"material": "amorphous SiO₂/largely crystalline HfO₂ with an oxide layer of Ta", "family": "dipole layers between amorphous silica and largely crystalline hafnia", "design": {"dopant": "Ta", "codopant": null, "share": 50}, "added_cations_1e14_per_cm2": {"Ta": 7.26}, "method": "Learned potentials made this structure. NEP89 quenched the two films, and PET-MAD relaxed them, and then, with every mass set to 25 u, melted the middle of the stack at 5000 K, held it at 3200 K for 4.5 ps, cooled it to 1400 K in 9 ps and then to 100 K, and relaxed it. r²SCAN at 500 eV (PAW, Γ point, dipole correction) then relaxed it for up to 12 steps, towards 0.12 eV/Å. Atoms tagged 0 stayed where the potentials put them, and those tagged 2 moved as one body. The undoped stacks' and crystalline oxides' values were calculated beforehand in the DFT code, with the same PAW files. A threshold shift is the vacuum step of a blank, which is the same stack with a layer of HfO₂, less this stack's.", "check_against_measurements": "This method missed its check: for six elements, differences between mean shifts were 0.32 V off, where 0.25 was allowed and predicting no change gives 0.44. That supports a large change's direction, and not its size. The other quantities are unchecked.", "limits": "There is no silicon channel, gate metal or fixed charge, and the layer was put at the interface by hand. The potentials have no explicit long-range electrostatics. PET-MAD's energies favour large dipoles more than r²SCAN's do, so it probably exaggerates differences between layers. The slab's free faces can set its gap. The melt's height is fixed by an assumed volume for each oxide, which the added thickness mostly repeats.", "note": "This is one small glass. Its step scatters from glass to glass by 0.6 to 1.2 V, depending on the layer, so only the mean of many is a prediction. A state's shares are as the DFT code divides it among the atoms, and another division would give other shares.", "zero_of_the_shifts": "The blank only adds HfO₂ to HfO₂, which should shift nothing, yet its vacuum step lies 0.26 ± 0.05 V from that of the stack with no layer, for an unknown cause. So the zero of these shifts is unsure by about that much, and those from the blank were mostly more negative than the measured ones. This layer's mean shift is negative from the blank and positive from the stack with no layer, so the calculation doesn't show which way it moves a threshold.", "threshold_shift_of_all_cells_V": {"mean": -0.119, "standard_error": 0.067, "cells": 127, "mean_from_the_stack_with_no_layer": 0.142}, "r2SCAN": {"vacuum_step_hafnia_less_silica_eV": -0.929, "slab_gap_eV": 3.673, "highest_filled_state_shares": {"Si": 0.0, "O": 0.95, "Hf": 0.05, "Ta": 0.0}, "lowest_empty_state_shares": {"Si": 0.01, "O": 0.33, "Hf": 0.01, "Ta": 0.65}, "threshold_shift_V": -1.473, "largest_force_left_eV_per_angstrom": 0.107, "dopants": {"Ta": {"effective_coordination_number": 4.79, "oxygen_bond_angstrom": 1.912, "share_of_its_oxygens_on_Si": 0.28, "share_of_its_oxygens_on_Hf": 0.53}}, "Si_O_Si_bridges": 42, "oxygens_on_one_Si": 11, "O_O_bonds": 0}, "structure_from_the_learned_potentials": {"cell_angstrom": [10.5, 10.5, 30.0], "elements": "Si O O O O O Si Si Si O O Si O O O O Si O Si O O Si Si O O O Si O O Si O O Si Si O Si O Si O O Si Si Si O O O O O Si O O O O O O O O O Si O O O Si O Si O Si O O O Si O Hf Hf Hf O O O O O O O O O O O O Hf Hf Hf O O Hf Hf Hf O Hf Hf O Hf Hf O O O O O Hf O O O Hf Hf O Hf O O O Hf O Hf O O O O O O O O Hf O O O O O O Hf Hf Hf O Hf O O O O O O Ta O Ta O O O O Ta O O O O O O O O O Ta Ta Ta O Ta O O O Ta", "tags": "1110001011101001010110000001010001111000110010010101001010110110100101012222112221122111111211222121212111221111211122122111122222122121222111221111111111111111111111111111", "positions_angstrom": [[9.602, 5.067, 11.47], [9.025, 5.178, 9.96], [4.062, 10.318, 9.747], [1.648, 9.165, 5.725], [3.771, 7.743, 5.347], [7.476, 1.032, 5.988], [3.311, 4.584, 15.519], [8.667, 5.42, 8.401], [5.595, 6.364, 14.891], [0.803, 10.0, 12.83], [6.436, 4.082, 10.911], [5.131, 8.196, 6.134], [7.073, 7.925, 12.303], [7.151, 5.95, 8.281], [3.136, 3.356, 7.29], [4.792, 6.582, 13.494], [9.757, 3.975, 6.378], [9.519, 3.553, 12.103], [4.71, 3.02, 7.262], [2.577, 5.387, 14.312], [2.073, 4.252, 9.497], [0.182, 9.459, 6.341], [2.316, 7.725, 6.043], [6.136, 0.165, 8.01], [9.752, 8.157, 6.003], [8.655, 4.036, 7.567], [6.038, 0.501, 6.45], [1.845, 9.214, 10.711], [9.465, 2.635, 5.573], [2.025, 4.486, 11.107], [4.958, 1.707, 6.324], [1.26, 6.576, 5.624], [10.224, 6.617, 6.188], [3.441, 9.09, 10.651], [4.477, 2.355, 12.748], [5.944, 2.882, 10.144], [9.647, 8.561, 11.466], [5.891, 5.716, 7.292], [1.317, 1.88, 8.592], [0.708, 3.971, 7.096], [5.674, 0.039, 9.538], [3.25, 6.261, 13.102], [0.189, 0.71, 8.75], [9.818, 6.382, 7.76], [5.673, 7.708, 15.737], [0.458, 9.828, 7.917], [9.933, 0.17, 5.625], [6.185, 1.33, 10.472], [9.016, 1.282, 6.341], [2.117, 3.057, 11.882], [6.062, 6.858, 6.118], [10.416, 0.333, 10.305], [9.345, 1.273, 7.962], [4.539, 5.926, 8.184], [3.683, 7.631, 10.002], [2.402, 7.455, 7.653], [9.0, 6.215, 12.455], [9.585, 5.311, 5.45], [0.378, 9.638, 11.336], [3.211, 5.42, 11.719], [4.741, 8.423, 7.705], [4.414, 9.012, 11.98], [8.684, 7.808, 12.584], [5.104, 2.772, 8.806], [6.065, 9.11, 11.919], [5.697, 9.625, 5.627], [1.774, 3.389, 8.161], [0.697, 5.337, 11.413], [5.662, 4.224, 6.692], [2.806, 8.617, 15.703], [3.788, 7.325, 8.46], [6.411, 9.353, 10.34], [4.354, 4.515, 24.213], [7.854, 9.767, 24.232], [6.104, 1.85, 23.117], [7.854, 0.735, 22.839], [9.696, 7.184, 20.988], [9.449, 9.74, 20.389], [6.106, 8.473, 24.601], [4.355, 3.262, 22.628], [7.858, 8.516, 22.646], [2.344, 7.42, 17.995], [4.841, 5.085, 15.59], [6.102, 5.662, 24.646], [6.101, 0.416, 24.653], [8.905, 1.599, 15.621], [6.099, 1.964, 21.058], [0.733, 3.328, 20.406], [4.486, 9.085, 20.635], [5.995, 8.956, 17.227], [6.31, 9.753, 20.748], [4.354, 0.734, 22.831], [9.69, 6.042, 19.14], [10.014, 0.643, 18.983], [4.354, 9.769, 24.228], [0.854, 0.736, 22.832], [0.854, 4.516, 24.219], [7.865, 2.793, 20.412], [4.356, 8.514, 22.645], [4.414, 2.956, 20.423], [7.853, 4.514, 24.217], [5.61, 0.493, 17.505], [2.604, 0.419, 24.649], [7.31, 3.604, 16.735], [3.791, 0.436, 20.203], [2.527, 2.539, 20.999], [2.606, 7.104, 23.126], [9.601, 3.223, 24.592], [9.315, 4.265, 20.102], [0.667, 2.225, 18.821], [5.893, 5.843, 19.598], [0.751, 8.511, 20.464], [9.607, 8.475, 24.602], [7.804, 8.516, 20.4], [4.776, 6.399, 18.12], [9.245, 5.773, 17.154], [7.855, 5.99, 22.833], [9.603, 1.853, 23.121], [7.478, 10.001, 16.012], [9.606, 7.106, 23.127], [2.606, 5.663, 24.646], [1.28, 9.988, 19.202], [0.071, 7.789, 18.651], [4.429, 9.091, 18.559], [2.643, 7.805, 20.868], [2.605, 3.223, 24.584], [0.85, 3.262, 22.635], [9.605, 0.418, 24.653], [2.604, 1.852, 23.115], [7.854, 3.263, 22.632], [2.645, 4.774, 16.975], [9.604, 5.663, 24.647], [0.856, 5.987, 22.832], [3.051, 0.346, 13.843], [0.854, 8.513, 22.645], [7.251, 1.567, 16.793], [0.854, 9.77, 24.228], [6.105, 7.105, 23.125], [6.103, 3.221, 24.586], [1.344, 9.073, 17.254], [3.957, 4.941, 20.057], [5.872, 7.275, 20.984], [4.356, 5.988, 22.828], [2.604, 8.475, 24.599], [9.958, 10.214, 17.164], [2.369, 7.632, 13.057], [9.4, 2.468, 13.678], [6.387, 3.958, 19.669], [6.02, 1.633, 13.48], [5.821, 1.646, 15.268], [9.689, 1.9, 20.963], [4.073, 2.465, 18.502], [9.574, 4.052, 14.835], [2.616, 2.161, 13.517], [0.512, 9.25, 15.271], [3.152, 3.026, 15.088], [8.13, 1.629, 18.696], [2.5, 0.261, 17.109], [7.147, 5.857, 14.761], [0.776, 2.094, 13.94], [8.872, 8.471, 14.067], [1.233, 5.172, 19.448], [7.768, 6.504, 19.422], [2.923, 5.802, 18.526], [3.851, 0.617, 18.31], [9.174, 10.077, 15.152], [9.068, 0.57, 13.487], [2.094, 9.187, 14.112], [7.418, 8.758, 18.444], [6.361, 10.365, 12.908], [7.448, 2.777, 13.419], [8.302, 4.871, 15.869]]}, "structure_after_r2SCAN": {"cell_angstrom": [10.5, 10.5, 30.0], "elements": "Si O O O O O Si Si Si O O Si O O O O Si O Si O O Si Si O O O Si O O Si O O Si Si O Si O Si O O Si Si Si O O O O O Si O O O O O O O O O Si O O O Si O Si O Si O O O Si O Hf Hf Hf O O O O O O O O O O O O Hf Hf Hf O O Hf Hf Hf O Hf Hf O Hf Hf O O O O O Hf O O O Hf Hf O Hf O O O Hf O Hf O O O O O O O O Hf O O O O O O Hf Hf Hf O Hf O O O O O O Ta O Ta O O O O Ta O O O O O O O O O Ta Ta Ta O Ta O O O Ta", "tags": "1110001011101001010110000001010001111000110010010101001010110110100101012222112221122111111211222121212111221111211122122111122222122121222111221111111111111111111111111111", "positions_angstrom": [[9.6, 5.092, 11.462], [9.02, 5.194, 9.956], [4.07, 10.34, 9.751], [1.648, 9.165, 5.725], [3.771, 7.743, 5.347], [7.476, 1.032, 5.988], [3.216, 4.634, 15.489], [8.667, 5.42, 8.401], [5.522, 6.381, 14.873], [0.873, 10.114, 12.781], [6.478, 4.128, 10.848], [5.131, 8.196, 6.134], [7.079, 7.911, 12.262], [7.151, 5.95, 8.281], [3.136, 3.356, 7.29], [4.74, 6.608, 13.47], [9.757, 3.975, 6.378], [9.548, 3.574, 12.07], [4.71, 3.02, 7.262], [2.499, 5.448, 14.28], [2.064, 4.278, 9.478], [0.182, 9.459, 6.341], [2.316, 7.725, 6.043], [6.136, 0.165, 8.01], [9.752, 8.157, 6.003], [8.655, 4.036, 7.567], [6.038, 0.501, 6.45], [1.844, 9.221, 10.674], [9.465, 2.635, 5.573], [2.003, 4.534, 11.085], [4.958, 1.707, 6.324], [1.26, 6.576, 5.624], [10.224, 6.617, 6.188], [3.441, 9.104, 10.644], [4.43, 2.376, 12.628], [5.953, 2.909, 10.136], [9.68, 8.576, 11.516], [5.891, 5.716, 7.292], [1.317, 1.88, 8.592], [0.708, 3.971, 7.096], [5.68, 0.059, 9.542], [3.192, 6.323, 13.083], [0.189, 0.71, 8.75], [9.818, 6.382, 7.76], [5.598, 7.719, 15.719], [0.458, 9.828, 7.917], [9.933, 0.17, 5.625], [6.191, 1.355, 10.478], [9.016, 1.282, 6.341], [2.07, 3.106, 11.85], [6.062, 6.858, 6.118], [10.401, 0.336, 10.296], [9.345, 1.273, 7.962], [4.539, 5.926, 8.184], [3.692, 7.648, 9.996], [2.402, 7.455, 7.653], [9.006, 6.223, 12.468], [9.585, 5.311, 5.45], [0.395, 9.66, 11.333], [3.174, 5.485, 11.698], [4.741, 8.423, 7.705], [4.423, 9.017, 11.962], [8.68, 7.815, 12.594], [5.104, 2.772, 8.806], [6.074, 9.101, 11.899], [5.697, 9.625, 5.627], [1.774, 3.389, 8.161], [0.685, 5.402, 11.375], [5.662, 4.224, 6.692], [2.732, 8.722, 15.756], [3.788, 7.325, 8.46], [6.425, 9.37, 10.325], [4.074, 4.581, 24.182], [7.574, 9.834, 24.2], [5.824, 1.917, 23.085], [7.574, 0.802, 22.807], [9.411, 7.24, 20.955], [9.183, 9.801, 20.388], [5.826, 8.54, 24.569], [4.075, 3.328, 22.597], [7.578, 8.583, 22.614], [2.093, 7.466, 17.952], [4.744, 5.132, 15.591], [5.822, 5.729, 24.614], [5.821, 0.483, 24.621], [8.78, 1.625, 15.565], [5.825, 2.039, 21.019], [0.462, 3.389, 20.365], [4.214, 9.158, 20.602], [5.789, 9.054, 17.161], [6.031, 9.809, 20.752], [4.074, 0.801, 22.8], [9.432, 6.102, 19.117], [9.743, 0.701, 18.986], [4.074, 9.836, 24.197], [0.574, 0.802, 22.8], [0.574, 4.583, 24.187], [7.593, 2.854, 20.378], [4.077, 8.581, 22.613], [4.151, 3.059, 20.409], [7.573, 4.581, 24.185], [5.378, 0.592, 17.352], [2.324, 0.486, 24.618], [7.192, 3.635, 16.676], [3.516, 0.494, 20.157], [2.261, 2.618, 20.954], [2.326, 7.171, 23.094], [9.321, 3.289, 24.56], [9.042, 4.336, 20.083], [0.383, 2.288, 18.789], [5.646, 5.928, 19.534], [0.473, 8.573, 20.447], [9.327, 8.542, 24.57], [7.533, 8.587, 20.379], [4.518, 6.476, 18.068], [9.11, 5.794, 17.126], [7.575, 6.057, 22.802], [9.323, 1.92, 23.089], [7.312, 10.053, 15.954], [9.326, 7.172, 23.095], [2.326, 5.73, 24.615], [1.006, 10.051, 19.191], [-0.165, 7.847, 18.631], [4.233, 9.196, 18.512], [2.371, 7.867, 20.83], [2.325, 3.29, 24.552], [0.57, 3.329, 22.603], [9.325, 0.485, 24.622], [2.324, 1.918, 23.083], [7.574, 3.33, 22.6], [2.479, 4.811, 16.912], [9.324, 5.73, 24.615], [0.576, 6.054, 22.801], [3.082, 0.394, 13.888], [0.575, 8.58, 22.613], [7.088, 1.61, 16.718], [0.574, 9.836, 24.196], [5.825, 7.172, 23.093], [5.823, 3.288, 24.554], [1.147, 9.156, 17.263], [3.705, 5.036, 20.017], [5.617, 7.331, 20.943], [4.076, 6.054, 22.796], [2.324, 8.542, 24.567], [9.748, 10.24, 17.144], [2.343, 7.714, 13.073], [9.376, 2.476, 13.642], [6.141, 4.053, 19.669], [5.981, 1.643, 13.342], [5.763, 1.76, 15.122], [9.418, 1.956, 20.923], [3.872, 2.555, 18.484], [9.482, 4.04, 14.805], [2.591, 2.189, 13.474], [0.438, 9.37, 15.248], [3.128, 3.08, 15.024], [7.878, 1.682, 18.651], [2.263, 0.373, 17.125], [7.06, 5.862, 14.703], [0.76, 2.138, 13.922], [8.824, 8.473, 14.082], [0.976, 5.21, 19.387], [7.505, 6.616, 19.305], [2.677, 5.85, 18.474], [3.659, 0.705, 18.271], [9.056, 10.113, 15.156], [9.081, 0.569, 13.463], [2.064, 9.269, 14.146], [7.165, 8.939, 18.434], [6.373, 10.345, 12.897], [7.441, 2.738, 13.238], [8.211, 4.886, 15.824]]}, "run_times": ["melt and quench of 2 cells with the learned potential PET-MAD, 64 runs (172 atoms): 2,169 to 5,211 s each on 4 vCPUs (AMD EPYC, Intel Xeon).", "r²SCAN relaxation, 128 runs (172 atoms): 123 to 933 s each on 16 vCPUs (AMD EPYC, Intel Xeon).", "HSE06 single point, 4 runs (172 atoms): 501 to 856 s each on 16 vCPUs (AMD EPYC, Intel Xeon)."]}